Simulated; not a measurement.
{"film": "amorphous In₂O₃", "defect": "one added H", "method": "Plane-wave PAW DFT in VASP 6.6.1, with the potentials In_d, Ga_d_GW, Zn, O and H, at 450 eV, in a periodic amorphous cell of about 72 metal atoms, made self-consistent at the one k-point (¼, ¼, ¼). Each run begins with a rough one in PBEsol, which in a charged cell gives a BRMIX warning, as it starts from neutral atoms. Every run is a single point at a structure that r²SCAN relaxed in our DFT code, in a cell that a learned potential had quenched. A defect's structure is a minimum from a search about one site. It needn't be the lowest there, nor its charge the stable one. The cell has one defect for about 100 O, and a uniform background cancels any charge. Its O are matched to the perfect film's by the least movement, which also names any vacant site, and a distance from the defect is from the nearest of that site and its H. r²SCAN and LAK are meta-GGAs, and HSE06 is a screened hybrid. A shift is a core electron's binding energy, as XPS sees it, less its element's mean in the perfect cell. An initial-state shift has no hole, and is that of the depth of r²SCAN's 1s level, for the metals too. A shift with the hole comes from the cost in total energy of taking an electron from one atom's O 1s, In 3d, Ga 2p or Zn 2p shell and out of the cell, while the valence electrons relax, without spin, and the atoms and the other core electrons are held. That cost less the 1s level's depth is set against its mean over eight O, or two atoms of that metal, drawn at random from the perfect cell, and the difference is added to the initial-state shift. A defect's cell is aligned with the perfect one on the levels of the half of the atoms that lie furthest from the defect. The atoms described are any hydroxyl's O, the nearest metal to any H on metal and, where electrons are trapped, the nearby metal or pair of metals whose spheres gain most s electrons in r²SCAN. Beside an H, those must also match the metals that hold the electrons in our DFT code. If that leaves no O or no metal, the most changed one is added, which is that within 4 Å whose 1s level the defect moves most, up or down. In, Ga and Zn count as bonded to O within 2.65, 2.35 and 2.5 Å, and to H within 2.45, 2.2 and 2.25, and H to O within 1.3.", "film's_making": "The film is modelled by 7 cubic, periodic and stoichiometric cells of 180 atoms, with no surface and no hydrogen of their own. A learned potential cooled each from a melt, at 30 K/ps from 1,900 to 700 K, at no pressure. Most compositions were cooled more slowly, but those like this one then tend to crystallise. 5 more of this film's cells were dropped for beginning to crystallise. r²SCAN relaxed the cells to zero pressure, though a cube keeps a shear stress of about 1 GPa, and aged them: it put a vacancy (neutral, and +2) or a proton at each O, or a hydride beside each metal atom, relaxed, undid that and relaxed again, and kept any form that was over 0.04 eV lower with no O–O or metal–metal bond. A wider search can still find lower ones. A sputtered or ALD film isn't made so, and its structure may differ.", "known_errors": "An initial-state shift can have the wrong sign beside a defect: in our first 450 or so defects, r²SCAN's hole added 0.4 to 1.0 eV at a hydroxyl, and took 0.3 to 1.0 eV from a metal with trapped electrons, 0.2 ± 0.1 from a hydride's metal and 0.1 ± 0.2 from an O beside a vacancy. Beside a charged defect that was alone, with no free carriers, the shifts would be roughly 0.2 eV higher for each positive charge and lower for each negative one, which can be 100% of them, and that isn't added. The few drawn atoms leave the zero of the shifts with a hole unsure by about 0.04 eV, or 8% of a shift of 0.5 eV. In five defects' cells, a cutoff of 600 eV or four k-points moved r²SCAN's shifts by at most 0.01 eV, or 2% of their mean size. Between gases, such shifts were within about 5% of those of PySCF with all electrons, though each metal had only two or three gases. No larger cell was tried, and no second code has repeated a film.", "lab_check": "Against hydroxyls' measured O 1s shifts in eight crystalline hydroxides and oxyhydroxides, r²SCAN's were 14% (0.16 eV) off on average, mostly too small, which passes our bar of 25%. LAK's and HSE06's were 12% off. In amorphous InGaZnO₄, ZnGa₂O₄ and ZnAl₂O₄, seven separations of O 1s from a metal's line, less the same in that metal's own oxide, were 92% (0.23 eV) off in r²SCAN, which misses that bar, though the sources themselves scatter by 0.1 to 0.3 eV. The shifts of metal–metal bonds in GaSe and InSe had the right sign and were 33% too small, but are too few for a test. No shift at a vacancy or a hydride was checked.", "series": "XPS shifts: added H atoms in amorphous In₂O₃", "cell": {"name": "cell 6, site 162", "atoms_with_no_defect": "In72 O108", "side_Å": 13.45, "film's_density_g/cm³": 6.77}, "charge": "−1", "hydrogen_is": "a hydroxyl", "atoms_within_4_Å_of_the_defect_or_described_below,_by_their_numbers_in_this_cell,_xyz_in_Å": "H 180: 0.00 0.00 0.00; O 90: 0.39 0.90 0.13; O 162: -0.22 -1.60 -0.21; In 40: 1.82 0.39 1.83; O 124: -0.99 0.40 -2.49; In 28: -0.94 2.11 1.44; In 53: 1.53 -1.92 -1.20; In 18: -1.68 -1.43 -1.68; In 6: 0.22 2.09 -1.97; O 157: 2.81 -0.77 0.00; O 112: -1.78 -0.87 2.18; O 163: 0.28 1.36 2.91; In 17: -1.25 -2.70 1.30; O 80: -1.13 3.01 -0.56; O 122: 1.12 -1.24 2.96; O 160: 2.18 1.55 -2.38; O 136: 2.69 2.21 0.91; In 26: -3.04 1.92 -0.95; In 55: 3.45 1.14 -0.82; O 132: 1.71 -1.23 -3.12; In 46: -3.56 0.05 1.59; In 50: -0.56 -0.29 3.90", "about_this_form": ["A wider search in r²SCAN has since found a lower form at this site and charge.", "In r²SCAN this form's highest filled level lies over the conduction edge or within 0.3 eV of it, so in a larger cell the band may take its electrons.", "Its H is bonded as at charge +1, and metals nearby trap the two further electrons. Except in Ga-rich films with no In, such forms nearly always lie over their site's form at +1 in HSE06, even with the Fermi level at the conduction edge.", "The film doesn't go back once this defect is undone, so its changes include a lasting rearrangement."], "atoms": [{"line": "O 1s of atom 90", "is": "a hydroxyl's O", "neighbours_(and_how_many_O_each_metal_has)": "In at 2.23 Å (5 O), In at 2.27 Å (6 O), In at 2.42 Å (6 O); H at 0.993 Å", "from_the_defect_Å": 0.99, "in_the_perfect_film": "In at 2.15 Å (6 O), In at 2.16 Å (6 O), In at 2.19 Å (6 O), In at 2.42 Å (5 O)", "moved_from_there_Å": 2.78, "initial-state_shift_in_r²SCAN_eV": 0.14, "of_which_the_change_from_the_perfect_film_eV": -0.15, "shift_with_the_hole_eV": {"r²SCAN": 0.63, "LAK": 0.73, "HSE06": 0.58}}, {"line": "In 3d of atom 26", "is": "a metal with a share of the trapped electrons", "neighbours": "O at 2.06, 2.24, 2.24 and 2.38 Å; nearest metal In at 3.19 Å", "from_the_defect_Å": 3.72, "in_the_perfect_film": "O at 2.06, 2.15, 2.17, 2.20, 2.30 and 2.34 Å; nearest metal In at 3.01 Å", "moved_from_there_Å": 0.97, "s_electrons_gained_in_r²SCAN": 0.15, "initial-state_shift_in_r²SCAN_eV": 0.49, "of_which_the_change_from_the_perfect_film_eV": 0.33, "shift_with_the_hole_eV": {"r²SCAN": -0.46, "LAK": -0.48, "HSE06": -0.57}}], "other_atoms_within_4_Å": {"columns": "the atom (and its neighbours), its distance from the defect in Å, its initial-state shift in r²SCAN, and the change in that from the perfect film, in eV", "rows": ["O 162 (In3, was In4) 1.62 0.18 -0.11", "In 40 (6 O) 2.61 -0.47 -0.44", "O 124 (In3, was In4) 2.71 -0.25 -0.44", "In 28 (5 O) 2.72 0.18 -0.05", "In 53 (4 O, was 5 O) 2.73 0.39 0.04", "In 18 (5 O, was 6 O) 2.77 0.05 -0.02", "In 6 (6 O) 2.88 -0.28 -0.21", "O 157 (In4) 2.91 0.66 -0.07", "O 112 (In3, was In4) 2.95 -0.23 0.11", "O 163 (In3) 3.22 -0.88 -0.19", "In 17 (5 O) 3.25 -0.14 -0.01", "O 80 (In4) 3.27 0.24 -0.26", "O 122 (In3) 3.40 -0.79 -0.16", "O 160 (In3) 3.58 -0.17 0.14", "O 136 (In3, was In4) 3.60 -0.04 -0.41", "In 55 (5 O) 3.72 0.31 0.03", "O 132 (In4) 3.76 -0.24 -0.08", "In 46 (5 O, was 6 O) 3.90 -0.02 0.38", "In 50 (6 O) 3.95 -0.70 -0.14"]}, "initial-state_shifts_in_r²SCAN_of_the_cell's_107_O_other_than_a_hydroxyl's": {"mean_change_from_the_perfect_film_of_the_10_within_4_Å_eV": -0.15, "greatest_eV": {"here": 0.66, "at_the_same_sites_in_the_perfect_film": 0.74}, "number_over_+0.8_eV": {"here": 0, "at_the_same_sites_in_the_perfect_film": 0}}, "rough_addition_to_the_shifts_beside_the_defect_if_it_were_alone,_with_no_background_or_free_carriers,_as_a_point_charge_in_the_film's_calculated_static_permittivity_eV": -0.16, "mean_seconds_for_one_hole_on_16_vCPUs,_with_the_last_two_starting_from_r²SCAN's_orbitals": {"the start in PBEsol": 234, "r²SCAN": 296, "LAK": 436, "HSE06": 2137}, "run_times": ["r²SCAN ground state, with core levels and field gradients, in VASP, 2 runs (180 to 181 atoms): 550 to 612 s each on 16 vCPUs (AMD EPYC).", "single points with a core hole in r²SCAN, then LAK, then HSE06, in VASP, 2 runs (181 atoms): 2,908 to 3,301 s each on 16 vCPUs (Intel Xeon).", "LAK ground state, with core levels and field gradients, in VASP (181 atoms): 637 s on 16 vCPUs (Intel Xeon).", "HSE06 ground state, with core levels and field gradients, in VASP (181 atoms): 3,248 s on 16 vCPUs (Intel Xeon)."]}